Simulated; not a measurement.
{"formula": "Y3Au4Zn4", "space_group": "Immm", "property": "plasma frequency and Fermi velocity", "method": {"name": "r²SCAN", "program": "The DFT code and BoltzTraP2 26.3.1", "known_error": "In our tests on 28 metals, its plasma frequencies missed the measured ones by 13% in the median and were mostly too high, most of all in the magnets Fe and FeSn, at 1.7 and 2.6 times the measured."}, "notes": ["BoltzTraP2 interpolated the bands from 507 irreducible k-points. The sums over the Fermi surface are at 300 K, without spin–orbit coupling. The plasma frequency is Drude's, unscreened. All electrons are taken to have one mean free path λ, which isn't calculated. Correlations that make electrons heavier are left out."], "structure": {"cell": {"a": 3.622, "b": 4.402, "c": 27.653}, "sites": [["Y", "2a", 0, 0, 0], ["Y", "4j", 0.5, 0, 0.3557], ["Au", "4i", 0, 0, 0.4497], ["Au", "4j", 0.5, 0, 0.1884], ["Zn", "4i", 0, 0, 0.2576], ["Zn", "4j", 0.5, 0, 0.0957]], "relaxed_in": "r²SCAN", "starting_structure": "a calculated one from the Alexandria database"}, "values": {"plasma_frequency_eV": 4.75, "rms_fermi_velocity_1e5_m_per_s": 6.0, "resistivity_times_mean_free_path_1e-16_ohm_m2": 13.7, "lowest_plasma_frequency_eV": 3.68, "highest_plasma_frequency_eV": 5.24, "resistivity_times_mean_free_path_along_best_axis_1e-16_ohm_m2": 11.0, "resistivity_times_mean_free_path_along_worst_axis_1e-16_ohm_m2": 23.2}, "ground_state": {"method": "r²SCAN", "program": "dft", "energy_above_hull_meV_per_atom": 19, "magnetic_order": "none"}, "notes_on_the_results": {"notes": ["The plasma frequency is 5.24 eV along b, 5.16 along a and 3.68 along c, with a root mean square of 4.75. On their own k-mesh, these sums have 0.48 states per eV and atom at the Fermi level.", "The resistivity times λ is 11.0 × 10⁻¹⁶ Ω m² along b, 11.8 along a and 23.2 along c, with a harmonic mean of 13.7."]}, "run_times": {"this_property": ["r²SCAN single point with band energies, 5 runs (11 atoms, 256 k-points): from 10 s (bands at 89 k-points) to 31 s (bands at 507 k-points) on 16 vCPUs (AMD EPYC), summing to 1.7 min.", "BoltzTraP2, band interpolation and Boltzmann transport, 3 runs (11 atoms, 11 bands): from 6 s (89 irreducible k-points) to 8 s (507 irreducible k-points) on 4 vCPUs (Intel Xeon), summing to 21 s.", "Together these used 29 vCPU-minutes."]}}